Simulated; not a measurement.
{"series": "Permittivity and gap: perovskite SrTiO₃ with 1 In for Ti in 4 formula units, made neutral, in the lowest arrangement found, stress-free", "what_changes": "what makes it neutral", "about": "These values are gathered from the members' own records, and the series may have further members that aren't given here. A pair of members is compared in the methods that have both. The methods disagree on it if two put it in opposite orders, each by more than any stated margin, and it's otherwise too close to tell if one is within that margin. Signs are counted likewise. A percentage is null where the mean size is within the margin. Agreement between methods doesn't show that they're right.", "quantities": [{"quantity": "1000 over the mean static permittivity", "methods_and_checks": ["DFT in VASP at 0 K, in small ordered cells, from structures that the learned potential PET-MAD proposed. Each functional has its own relaxations. A ferroelectric cell's permittivity is that of one frozen domain. So a dopant or strain that makes it more polar can lower it here, and yet raise it at room temperature, by bringing the Curie point nearer. No such permittivity has a check against measurements. Of the checks against measurements that bear on such cells, r²SCAN+rVV10 passed 2 and missed 3, as the members' records say. It missed the check of changes with doping and alloying. A doped cell is one arrangement in one shape of cell, either of which can decide the sign of a change. Undoped SrTiO₃ is slightly ferroelectric here in r²SCAN+rVV10 and PBEsol, but not in the LDA, so a change that undoes this can raise its permittivity. The real crystal isn't polar even when cold, because of its ions' quantum motion, which is left out here."], "members": [{"member": "1 F for O", "note": "By formal charges, its ions' shifts give a polarisation in µC/cm² of 7.5 in r²SCAN+rVV10, 9.7 in PBEsol and 6.3 in the LDA. Its own record lists a doubt.", "r²SCAN+rVV10": 14.9, "PBEsol": 16.0, "LDA": 13.9}, {"member": "1 Nb for Ti", "note": "As the cell repeats, its added In and Nb atoms form endless sheets of sites under 4 Å apart. By formal charges, its ions' shifts give a polarisation in µC/cm² of 10.4 in r²SCAN+rVV10, 13.3 in PBEsol and 6.3 in the LDA. Its own record lists a doubt.", "r²SCAN+rVV10": 10.7, "PBEsol": 13.3, "LDA": 6.8}, {"member": "1 Ta for Ti", "note": "As the cell repeats, its added In and Ta atoms form endless sheets of sites under 4 Å apart. By formal charges, its ions' shifts give a polarisation in µC/cm² of 10.1 in r²SCAN+rVV10, 12.6 in PBEsol and 6.7 in the LDA. Its own record lists a doubt.", "r²SCAN+rVV10": 14.8, "PBEsol": 15.7, "LDA": 9.2}, {"member": "1 interstitial H", "note": "By formal charges, its ions' shifts give a polarisation in µC/cm² of 13.5 in r²SCAN+rVV10, 14.1 in PBEsol and 12.8 in the LDA. Its own record lists a doubt.", "r²SCAN+rVV10": 9.0, "PBEsol": 7.2, "LDA": 15.3}], "agreement": {"margin": 0.4, "all methods": {"on_each_member's_sign": {"agree": 4, "disagree": 0}, "on_each_pair's_order": {"agree": 2, "disagree": 3, "too_close_to_tell": 1}}, "PBEsol against r²SCAN+rVV10": {"on_each_member's_sign": {"agree": 4, "disagree": 0}, "on_each_pair's_order": {"agree": 5, "disagree": 0, "too_close_to_tell": 1}, "mean_difference": 0.7, "mean_absolute_difference_as_percent_of_the_mean_size": 13.0, "mean_absolute_difference_in_changes_between_members_as_percent_of_their_mean_size": 61.5}, "LDA against r²SCAN+rVV10": {"on_each_member's_sign": {"agree": 4, "disagree": 0}, "on_each_pair's_order": {"agree": 2, "disagree": 3, "too_close_to_tell": 1}, "mean_difference": -1.05, "mean_absolute_difference_as_percent_of_the_mean_size": 34.0, "mean_absolute_difference_in_changes_between_members_as_percent_of_their_mean_size": 177.1}}}, {"quantity": "the permittivity between fields of ±1 MV/cm along the most polarisable axis", "methods_and_checks": ["DFT in VASP at 0 K, in small ordered cells, from structures that the learned potential PET-MAD proposed. Each functional has its own relaxations. Of the checks against measurements that bear on such cells, r²SCAN+rVV10 passed none and missed 1, as the members' records say. A doped cell is one arrangement in one shape of cell, either of which can decide the sign of a change."], "members": [{"member": "1 F for O", "note": "Its own record lists a doubt.", "r²SCAN+rVV10": 86.8, "PBEsol": 89.6, "LDA": 80.3}, {"member": "1 Nb for Ti", "note": "As the cell repeats, its added In and Nb atoms form endless sheets of sites under 4 Å apart. The field switches it in r²SCAN+rVV10 and PBEsol. Its own record lists a doubt.", "r²SCAN+rVV10": 123.0, "PBEsol": 130.0, "LDA": 114.0}, {"member": "1 Ta for Ti", "note": "As the cell repeats, its added In and Ta atoms form endless sheets of sites under 4 Å apart. Its own record lists a doubt.", "r²SCAN+rVV10": 70.6, "PBEsol": 76.4, "LDA": 77.1}, {"member": "1 interstitial H", "note": "Its own record lists a doubt.", "r²SCAN+rVV10": 107.0, "PBEsol": 117.0, "LDA": 89.2}], "agreement": {"margin": 3.4, "all methods": {"on_each_member's_sign": {"agree": 4, "disagree": 0}, "on_each_pair's_order": {"agree": 5, "disagree": 0, "too_close_to_tell": 1}}, "PBEsol against r²SCAN+rVV10": {"on_each_member's_sign": {"agree": 4, "disagree": 0}, "on_each_pair's_order": {"agree": 6, "disagree": 0}, "mean_difference": 6.4, "mean_absolute_difference_as_percent_of_the_mean_size": 6.6, "mean_absolute_difference_in_changes_between_members_as_percent_of_their_mean_size": 12.9}, "LDA against r²SCAN+rVV10": {"on_each_member's_sign": {"agree": 4, "disagree": 0}, "on_each_pair's_order": {"agree": 5, "disagree": 0, "too_close_to_tell": 1}, "mean_difference": -6.7, "mean_absolute_difference_as_percent_of_the_mean_size": 10.3, "mean_absolute_difference_in_changes_between_members_as_percent_of_their_mean_size": 42.5}}}, {"quantity": "the gap, in eV", "methods_and_checks": ["DFT in VASP at 0 K, in small ordered cells, from structures that the learned potential PET-MAD proposed. Each functional has its own relaxations, but for the hybrids and any G₀W₀, which are on the r²SCAN+rVV10 structures. Of the checks against measurements that bear on such cells, HSE06 passed 1 and missed none, as the members' records say. A doped cell is one arrangement in one shape of cell, either of which can decide the sign of a change."], "members": [{"member": "1 F for O", "note": "Its own record lists a doubt.", "r²SCAN+rVV10": 2.52, "PBEsol": 2.21, "LDA": 2.06, "HSE06": 3.67, "dielectric-dependent hybrid": 3.91}, {"member": "1 Nb for Ti", "note": "As the cell repeats, its added In and Nb atoms form endless sheets of sites under 4 Å apart. Its own record lists a doubt.", "r²SCAN+rVV10": 2.77, "PBEsol": 2.48, "LDA": 2.21, "HSE06": 3.91, "dielectric-dependent hybrid": 4.1}, {"member": "1 Ta for Ti", "note": "As the cell repeats, its added In and Ta atoms form endless sheets of sites under 4 Å apart. Its own record lists a doubt.", "r²SCAN+rVV10": 2.79, "PBEsol": 2.51, "LDA": 2.21, "HSE06": 3.93, "dielectric-dependent hybrid": 4.17}, {"member": "1 interstitial H", "note": "Its own record lists a doubt.", "r²SCAN+rVV10": 2.42, "PBEsol": 2.04, "LDA": 1.99, "HSE06": 3.57, "dielectric-dependent hybrid": 3.79}], "agreement": {"margin": 0.02, "all methods": {"on_each_member's_sign": {"agree": 4, "disagree": 0}, "on_each_pair's_order": {"agree": 5, "disagree": 0, "too_close_to_tell": 1}}, "PBEsol against r²SCAN+rVV10": {"on_each_member's_sign": {"agree": 4, "disagree": 0}, "on_each_pair's_order": {"agree": 5, "disagree": 0, "too_close_to_tell": 1}, "mean_difference": -0.315, "mean_absolute_difference_as_percent_of_the_mean_size": 12.0, "mean_absolute_difference_in_changes_between_members_as_percent_of_their_mean_size": 23.5}, "LDA against r²SCAN+rVV10": {"on_each_member's_sign": {"agree": 4, "disagree": 0}, "on_each_pair's_order": {"agree": 5, "disagree": 0, "too_close_to_tell": 1}, "mean_difference": -0.508, "mean_absolute_difference_as_percent_of_the_mean_size": 19.3, "mean_absolute_difference_in_changes_between_members_as_percent_of_their_mean_size": 40.4}, "HSE06 against r²SCAN+rVV10": {"on_each_member's_sign": {"agree": 4, "disagree": 0}, "on_each_pair's_order": {"agree": 5, "disagree": 0, "too_close_to_tell": 1}, "mean_difference": 1.15, "mean_absolute_difference_as_percent_of_the_mean_size": 43.6, "mean_absolute_difference_in_changes_between_members_as_percent_of_their_mean_size": 2.9}, "dielectric-dependent hybrid against r²SCAN+rVV10": {"on_each_member's_sign": {"agree": 4, "disagree": 0}, "on_each_pair's_order": {"agree": 5, "disagree": 0, "too_close_to_tell": 1}, "mean_difference": 1.37, "mean_absolute_difference_as_percent_of_the_mean_size": 52.1, "mean_absolute_difference_in_changes_between_members_as_percent_of_their_mean_size": 14.0}}}]}